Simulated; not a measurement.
{"title": "A matched pair for the selective deposition of HfO₂: HfCl₄, with SiMe₃(NMe₂) as the inhibitor, on Cu(111) and on Ta₂O₅", "precursor": "HfCl₄ [hafnium tetrachloride]", "inhibitor": "SiMe₃(NMe₂) [(dimethylamino)trimethylsilane]", "co-reactant": "H₂O [water]", "series": ["Selective deposition: HfCl₄ [hafnium tetrachloride], after each inhibitor, on two surfaces. The first is bare Cu(111), and the second is amorphous Ta₂O₅ with 4.7 OH per nm²", "Selective deposition: HfCl₄ [hafnium tetrachloride], after SiMe₃(NMe₂) [(dimethylamino)trimethylsilane], on two surfaces. The first is bare Cu(111), and the second is each member in turn"], "method": "Plane-wave PAW DFT, on periodic slabs. Learned potentials quenched any glass and proposed the poses and paths, and r²SCAN+rVV10 refined the lowest, so it gives the structures, bond lengths and charges. The other functionals' energies are single points on those structures, with hybrids only where the slab has a gap. A lower pose or path may exist, and only a few sorts of first reaction were searched. On a layer those were up to three sorts at what is left of the surface, and one attack on the inhibitor.", "known_errors": "Such calculations failed our test of whether they predict a measured selectivity. A kinetic rule, which we fixed beforehand, turned their energies into a call of growth on one surface, on the other, or with no selectivity. It was right for 22 of 50 published cases (44%), where always saying “no selectivity” is right for 25. Of the 25 selective cases it got 6 and had 3 backwards, and it called 9 of the other 25 selective. Where all the functionals agreed it was right for 19 of 38. On 24 further cases it got 11, as does that same guess. This tests the slabs, the energies and that rule together, and says nothing of any one energy's accuracy. The simpler comparisons of rates that are given here weren't tested themselves, and neither they nor the methods' agreement should be read as a forecast of whether or where a film grows. Each surface is one small, ideal patch, which is taken to stay as it is. A rate is that of the most reactive site that was found, however scarce, so a face with few such sites can seem as reactive as one with many. Steps, grain boundaries, dirt, later reactions, the precursor's decomposition in the gas and the growth of nuclei are left out, so a ratio of first steps' rates isn't a film's selectivity. This method's transition states missed our check against measurements: r²SCAN+rVV10 put 18 of 19, mostly of small molecules on silicon and metals, lower against the gas than experiments do, and was off by 0.38 eV on average (76% of their mean size, or 3.7 decades in a rate at 250 °C), and rev-vdW-DF2 by 0.30 eV (59%). A second check judged r²SCAN+rVV10's mean errors by pass marks that we fixed beforehand. Its measurements are mostly of small molecules, and its desorptions mostly of weakly bound ones, near 200 K. The 55 free-energy barriers to desorption from metals were 22% off, mostly too high, which passes, but is no better than guessing one value for all (rev-vdW-DF2 was 30% off, mostly too low, and misses). Without Au and Ag r²SCAN+rVV10's error is 32%, which would miss. The 31 on bare oxides and graphite were 18% off, which passes (rev-vdW-DF2 was 29% off, and misses). The 20 prefactors of desorption were 1.5 decades off, mostly too high, which only just passes, but is no better than guessing one value for all. The 16 free-energy barriers to a first reaction on metals were 26% off, mostly too low, which misses (rev-vdW-DF2 was 26% off, mostly too low, and misses). The 14 free-energy barriers to a layer's decomposition on metals were 51% off, mostly too high, which misses, and is no better than guessing one value for all (rev-vdW-DF2 was 50% off, and misses). The worst was four times too high, in a perfect layer that left its fragments no free site, and 3 more layers gave no value. The 10 chances that a precursor reacts at a collision were 4.2 decades off, too high in 8, which misses, and is no better than guessing one value for all (rev-vdW-DF2 was 4.0 decades off, too high in 8, and misses). About half of those references are our estimates from the dose that saturates a face, whereas the calculation is for its best site. The 12 chances that H₂ or CH₄ reacts at a collision with a metal were 1.6 decades off, too high in 12, which passes (rev-vdW-DF2 was 1.0 decades off, too high in 10, and passes). The 43 full layers' densities were 27% off, which misses. On metals the outcome was right for 42 of 43 molecules that react on heating, and 18 of 27 that leave whole, which misses. Another 5 of its slowest cases hadn't ended. No rate was checked for a precursor of Mo, Ru or Hf, on a native oxide, or for any precursor on a layer. The Ta₂O₅ slab isn't in its lowest form. The values here count from the slab as it was prepared, unless they say otherwise.", "definitions": "Energies are electronic ones, in eV, with no zero-point term. A binding energy, a top and a reaction energy count from the surface and the molecule apart, and are negative where they lie lower. A reaction's top is its highest saddle, or what stands in for one, and its products may lie higher still. Its barrier is that top above the whole molecule's bound state, as it's given. No barrier was searched between that state and the gas or a path's start, so the desorption barrier is taken as the binding's size. A reaction's values are those of the site where its path was followed, and its product may lie lower at another. A table of the fastest reaction's rates takes each method's own fastest at each temperature. But on a layer each reaction's way in from the gas was followed too, and gives the top where it's the harder step. A layer's loss counts from the intact layer, with any co-reactant apart. It's that of one of the better-held molecules, so a weaker one may go sooner, and the last ones later. A method that has no value for it is given r²SCAN+rVV10's in the fates. Those and the uptakes are a freshly dosed layer's, before any co-reactant. A star marks what is bound to the surface, and ·H a molecule or ligand that has taken up a hydrogen.", "rates": {"about": "Rates are by transition-state theory, from each named method's energies on r²SCAN+rVV10's structures, with a value for each temperature. The spread is the range of the methods' logarithms. rev-vdW-DF2 and optB88-vdW are close kin, so their agreement shows little. Gases are ideal, with their translation, rigid rotation, symmetry number and spin. Calculated vibrations are r²SCAN+rVV10's harmonic ones, of the whole molecule and of the surface's light atoms that it engages. A small imaginary one counts as real, and any under 50 cm⁻¹ is raised to that. Vibrations from the clean face are r²SCAN+rVV10's harmonic ones for the same sort of state without the inhibitor, so they leave out any entropy that crowding takes. Estimated vibrations come from a rule of ours, which turns a gas's rigid motions into soft vibrations and is fitted to calculated ones, so their prefactors are only typical ones. On 919 calculated states, most of them outside that fit, it misses the free energy's thermal part by 12% on average (about 13-fold in a rate at 280 °C), and by far more with bulky ligands, so it's shifted to match a like calculated state where there is one. Every site is taken to cover 0.2 nm², to match the calculated one, to ignore its neighbours and to trap each molecule that strikes it while it's empty. Desorption follows from that by detailed balance. “At once” marks a constant over kT/h, about 10¹³ s⁻¹, where this theory fails and no spread is given. A reaction's rate is how fast an unreacted site is converted for good, if that were its only reaction. A product can fall back until its by-product leaves, or until a further step uses it up, which is assumed to take a second. Only the time that a site spends unreacted is counted, so a rate can exceed that step's. A reaction with no barrier, whose product lies below the bound molecule, is taken straight from the gas, with no wait as that molecule, so its rate is an upper limit. A layer's group that leaves as a molecule counts as lost only once it's in the gas. An H atom that splits off an arriving molecule on a metal is assumed not to return. The rate includes the wait for a molecule, so it can't exceed the collisions, and methods that all reach that limit may still differ on the barrier. Tunnelling, other conformers and a weakly bound molecule's free gliding are left out, so the spread isn't the whole error. These are single steps on an ideal face, and not rates of growth.", "celsius": [150, 250, 350], "pressures_Pa": {"precursor": 10, "inhibitor": 100, "co-reactant": 100}}, "surfaces": {"Cu(111)": {"is": "bare Cu(111)", "work_function_eV": {"r²SCAN+rVV10": 4.93}}, "Ta₂O₅": {"is": "amorphous Ta₂O₅ with 4.7 OH per nm²", "note": "This is one patch of 1.3 nm² of one glass, whose sites differ from each other and from other patches'.", "slab's_band_edges_from_the_vacuum_eV": {"r²SCAN+rVV10": {"highest_filled": -6.63, "lowest_empty": -2.87}, "HSE06-D3(BJ)": {"highest_filled": -7.41, "lowest_empty": -2.54}}}}, "precursor_on_the_clean_surfaces": {"Cu(111)": {"cell": "0.88 nm², 64 atoms before the gas, 4×4 k-points and 510 eV", "whole_molecule": {"held_by": "4 bonds between its Hf and the face's Cu and 3 bonds between its Cl and the face's Cu", "shortest_distances_Å": {"its Hf to the face's Cu": 2.51, "its Cl to the face's Cu": 2.43}, "its_most_stretched_bond": "Hf–Cl, by 8%", "bader_charge_of_the_bound_molecule_e": -0.3, "binding_energy_eV": {"r²SCAN+rVV10": -1.24, "rev-vdW-DF2": -0.72, "optB88-vdW": -0.78, "spread": "0.52 eV (42%)"}, "vibrations": "calculated", "desorption": {"log10_prefactor_per_second_at_250_C": 16.5, "log10_rate_constant_per_second": {"r²SCAN+rVV10": [3.0, 5.6, 7.4], "rev-vdW-DF2": [9.2, 10.6, 11.6], "optB88-vdW": [8.5, 10.1, 11.1], "spread": [6.2, 5.0, 4.2]}}}, "fastest_reaction_by_r²SCAN+rVV10_at_250_C": {"equation": "HfCl₄ → HfCl₃* + Cl*", "doubts": ["Some of these results are doubtful; see the notes after them."], "sort": "scission of its Hf–Cl bond", "lengths_at_its_top_Å": {"Hf–Cl, parting": 2.95}, "bader_charge_of_the_gas's_atoms_at_its_end_e": -0.21, "barrier_eV": {"r²SCAN+rVV10": 0.13, "rev-vdW-DF2": 0.08, "optB88-vdW": 0.08, "spread": "0.05 eV (38%)"}, "top_eV": {"r²SCAN+rVV10": -1.11, "rev-vdW-DF2": -0.64, "optB88-vdW": -0.7, "spread": "0.47 eV (42%)"}, "reaction_energy_eV": {"r²SCAN+rVV10": -1.19, "rev-vdW-DF2": -0.71, "optB88-vdW": -0.77, "spread": "0.48 eV (40%)"}, "vibrations": "calculated", "log10_prefactor_per_second_at_250_C": 12.8, "notes_on_the_results": {"doubts": ["By r²SCAN+rVV10 at 250 °C its product mostly falls back, so its rate rests on the assumed further step, and would be higher if that is quicker, as when its parts move apart on the metal or one of them desorbs."]}}, "log10_rate_of_the_fastest_reaction_per_site_per_second": {"r²SCAN+rVV10": [0.0, -1.4, -3.1], "rev-vdW-DF2": [-4.6, -6.1, -7.0], "optB88-vdW": [-3.9, -5.5, -6.5], "spread": [4.6, 4.7, 3.9]}}, "Ta₂O₅": {"cell": "1.27 nm², 102 atoms before the gas, 1×1 k-points and 540 eV", "whole_molecule": {"held_by": "2 bonds between its Hf and the face's O, 1 bond between its Cl and the face's Ta and 2 hydrogen bonds between its Cl and the face's H", "shortest_distances_Å": {"its Hf to the face's O": 2.13, "its Cl to the face's Ta": 2.62, "its Cl to the face's H": 2.24}, "its_most_stretched_bond": "Hf–Cl, by 11%", "bader_charge_of_the_bound_molecule_e": -0.06, "binding_energy_eV": {"r²SCAN+rVV10": -2.21, "rev-vdW-DF2": -1.84, "optB88-vdW": -2.1, "HSE06-D3(BJ)": -2.33, "ωB97M-V": -2.36, "spread": "0.52 eV (24%)"}, "vibrations": "calculated", "desorption": {"log10_prefactor_per_second_at_250_C": 17.9, "log10_rate_constant_per_second": {"r²SCAN+rVV10": [-7.1, -2.3, 0.9], "rev-vdW-DF2": [-2.7, 1.3, 3.9], "optB88-vdW": [-5.7, -1.2, 1.9], "HSE06-D3(BJ)": [-8.6, -3.5, -0.1], "ωB97M-V": [-8.9, -0.3]}}}, "fastest_reaction_by_r²SCAN+rVV10_at_250_C": {"equation": "O–H* + HfCl₄ → O–HfCl₃* + HCl", "sort": "exchange of its Cl with the face's O–H", "lengths_at_its_top_Å": {"O–H, parting": 1.37, "H–Cl, forming": 1.44, "Hf–O, forming": 2.04}, "barrier_eV": {"r²SCAN+rVV10": 0.83, "rev-vdW-DF2": 0.7, "optB88-vdW": 0.76, "HSE06-D3(BJ)": 0.78, "ωB97M-V": 0.99, "spread": "0.29 eV (35%)"}, "top_eV": {"r²SCAN+rVV10": -1.38, "rev-vdW-DF2": -1.14, "optB88-vdW": -1.33, "HSE06-D3(BJ)": -1.56, "ωB97M-V": -1.37, "spread": "0.42 eV (30%)"}, "reaction_energy_with_the_by_product_in_the_gas_eV": {"r²SCAN+rVV10": -1.47, "rev-vdW-DF2": -1.23, "optB88-vdW": -1.43, "HSE06-D3(BJ)": -1.6, "ωB97M-V": -1.63, "spread": "0.40 eV (27%)"}, "desorption_barrier_of_the_by_product_eV": {"r²SCAN+rVV10": 0.3, "rev-vdW-DF2": 0.3, "optB88-vdW": 0.33, "HSE06-D3(BJ)": 0.43, "ωB97M-V": 0.23, "spread": "0.20 eV (67%)"}, "vibrations": "calculated and estimated", "log10_prefactor_per_second_at_250_C": 13.5, "notes_on_the_results": {"doubts": ["A path with a saddle 0.28 eV lower was passed over, for its poorer product or its other stages."]}}, "log10_rate_of_the_fastest_reaction_per_site_per_second": {"r²SCAN+rVV10": [4.1, 4.1, 4.1], "rev-vdW-DF2": [4.2, 4.1, 4.1], "optB88-vdW": [4.1, 4.1, 4.1], "HSE06-D3(BJ)": [4.1, 4.1, 4.1], "ωB97M-V": [3.2, 4.1, 4.1], "spread": [1.0, 0.0, 0.0]}, "other_reactions": [{"equation": "HfCl₄ → HfCl₃* + Cl*", "doubts": ["Some of these results are doubtful; see the notes after them."], "r²SCAN+rVV10": {"reaction_energy_eV": -2.2}, "notes_on_the_results": {"doubts": ["At 250 °C its product mostly falls back.", "Its top has no imaginary vibration among the atoms that were moved, so it's very flat, or needs more of the face to move."]}}]}}, "inhibitor_on_the_clean_surfaces": {"Cu(111)": {"cell": "0.88 nm², 64 atoms before the gas, 4×4 k-points and 510 eV", "whole_molecule": {"held_by": "no bond or hydrogen bond, going by distances", "shortest_distances_Å": {"its N to the face's Cu": 2.36}, "its_most_stretched_bond": "Si–N, by 4%", "bader_charge_of_the_bound_molecule_e": 0.0, "binding_energy_eV": {"r²SCAN+rVV10": -0.93, "rev-vdW-DF2": -0.66, "optB88-vdW": -0.81, "spread": "0.27 eV (29%)"}, "vibrations": "calculated", "desorption": {"log10_prefactor_per_second_at_250_C": 18.0, "log10_rate_constant_per_second": {"r²SCAN+rVV10": [7.8, 9.7, 11.0], "rev-vdW-DF2": [11.0, 12.4, "at once"], "optB88-vdW": [9.2, 10.9, 12.0], "spread": [3.2, 2.7, null]}}}, "fastest_reaction_by_r²SCAN+rVV10_at_250_C": {"equation": "SiMe₃(NMe₂) → C₅H₁₄NSi* + H*, by C–H scission", "doubts": ["Some of these results are doubtful; see the notes after them."], "sort": "scission of one of its C–H bonds", "lengths_at_its_top_Å": {"C–H, parting": 2.1}, "bader_charge_of_the_gas's_atoms_at_its_end_e": -0.26, "reaction_energy_eV": {"r²SCAN+rVV10": -0.37, "rev-vdW-DF2": -0.09, "optB88-vdW": -0.17, "spread": "0.28 eV (76%)"}, "vibrations": "calculated", "log10_prefactor_per_second_at_250_C": 13.2, "notes_on_the_results": {"doubts": ["By r²SCAN+rVV10 at 250 °C its H could return within a second, so its rate holds only if that H is carried off."]}}, "other_reactions": [{"equation": "SiMe₃(NMe₂) → SiMe₃* + NMe₂*", "r²SCAN+rVV10": {"reaction_energy_eV": -0.45}}]}, "Ta₂O₅": {"cell": "1.27 nm², 102 atoms before the gas, 1×1 k-points and 540 eV", "whole_molecule": {"held_by": "1 bond between its N and the face's Ta", "shortest_distances_Å": {"its N to the face's Ta": 2.6}, "its_most_stretched_bond": "Si–N, by 5%", "bader_charge_of_the_bound_molecule_e": 0.09, "binding_energy_eV": {"r²SCAN+rVV10": -1.34, "rev-vdW-DF2": -1.08, "optB88-vdW": -1.4, "HSE06-D3(BJ)": -1.44, "ωB97M-V": -1.49, "spread": "0.41 eV (31%)"}, "vibrations": "calculated", "desorption": {"log10_prefactor_per_second_at_250_C": 20.0, "log10_rate_constant_per_second": {"r²SCAN+rVV10": [5.8, 8.5, 10.4], "rev-vdW-DF2": [8.8, 11.0, 12.4], "optB88-vdW": [5.0, 7.9, 9.8], "HSE06-D3(BJ)": [4.7, 7.6, 9.6], "ωB97M-V": [4.0, 7.1, 9.1], "spread": [4.8, 3.9, 3.3]}}}, "fastest_reaction_by_r²SCAN+rVV10_at_250_C": {"equation": "O–H* + SiMe₃(NMe₂) → O–SiMe₃* + HNMe₂", "doubts": ["Some of these results are doubtful; see the notes after them."], "sort": "exchange of its NMe₂ with the face's O–H", "lengths_at_its_top_Å": {"O–H, parting": 2.23, "H–N, forming": 1.02, "Si–O, forming": 1.85}, "reaction_energy_with_the_by_product_in_the_gas_eV": {"r²SCAN+rVV10": -1.13, "rev-vdW-DF2": -1.03, "optB88-vdW": -1.15, "HSE06-D3(BJ)": -1.22, "ωB97M-V": -1.14, "spread": "0.19 eV (17%)"}, "desorption_barrier_of_the_by_product_eV": {"r²SCAN+rVV10": 0.49, "rev-vdW-DF2": 0.41, "HSE06-D3(BJ)": 0.51, "ωB97M-V": 0.51}, "vibrations": "calculated", "log10_prefactor_per_second_at_250_C": 12.8, "notes_on_the_results": {"doubts": ["Another proposed path, which might be lower, came to nothing in DFT."]}}, "other_reactions": [{"equation": "SiMe₃(NMe₂) → SiC₅H₁₅N(H)*, with what it took from the face in brackets", "r²SCAN+rVV10": {"reaction_energy_eV": -1.4}, "notes_on_the_results": {"doubts": ["No barrier was found.", "At 250 °C its product mostly falls back."]}}, {"equation": "SiMe₃(NMe₂) → SiMe₃* + NMe₂*", "r²SCAN+rVV10": {"reaction_energy_eV": -1.34}, "notes_on_the_results": {"doubts": ["At 250 °C its product mostly falls back."]}}]}}, "inhibitor_layers": {"Cu(111)": {"form": "a layer of SiC₅H₁₄N from SiMe₃(NMe₂), held by C–Cu bonds (SiMe₃(NMe₂) → SiC₅H₁₄N* + ½ H₂)", "height_Å": 6.2, "bonds_to_the_face": {"C–Cu": {"for_each_molecule": 1.5, "mean_Å": 2.17}, "N–Cu": {"for_each_molecule": 0.2, "mean_Å": 2.19}}, "share_of_the_face_hidden_from_above": 0.98, "widest_opening_from_above_Å": 0.5, "widest_opening_with_one_missing_Å": 5.2, "energy_of_adding_the_first_eV": {"r²SCAN+rVV10": -0.1, "rev-vdW-DF2": 0.21, "optB88-vdW": 0.15, "spread": "0.31 eV (310%)"}, "notes_on_the_results": {"doubts": ["By r²SCAN+rVV10 this form wouldn't be taken up in 100 s at 100 Pa and then stay for a second, between 100 and 300 °C, so the layer may not form.", "At 200 °C, with the inhibitor at 100 Pa and what it gives off at 0.1 Pa, this layer's free energy is about 2.2 eV a cell above that of the clean face, by r²SCAN+rVV10 and a lone molecule's thermal terms. So it would fill only with more of the inhibitor, or less of that gas."]}}, "Ta₂O₅": {"form": "a layer of SiC₃H₉ from SiMe₃(NMe₂), held by Si–O bonds, in place of some of the face's H (SiMe₃(NMe₂) + H* → SiC₃H₉* + C₂H₇N)", "molecules_in_the_cell": 5, "molecules_per_nm2": 3.9, "height_Å": 3.3, "bonds_to_the_face": {"Si–O": {"for_each_molecule": 1.0, "mean_Å": 1.66}}, "share_of_the_face_hidden_from_above": 0.99, "widest_opening_from_above_Å": 0.5, "widest_opening_with_one_missing_Å": 2.6, "face's_protons_left_in_the_cell": {"O–H": 1}, "energy_of_adding_the_first_eV": {"r²SCAN+rVV10": -1.2, "rev-vdW-DF2": -1.1, "optB88-vdW": -1.23, "HSE06-D3(BJ)": -1.3, "ωB97M-V": -1.21, "spread": "0.20 eV (17%)"}, "loss_by_heat": {"equation": "C₃H₉OSi* + H* → C₃H₁₀OSi", "doubts": ["Some of these results are doubtful; see the notes after them."], "top_eV": {"r²SCAN+rVV10": 1.22, "rev-vdW-DF2": 1.09, "optB88-vdW": 1.14, "HSE06-D3(BJ)": 1.28, "ωB97M-V": 1.35, "spread": "0.26 eV (21%)"}, "reaction_energy_with_the_by_product_in_the_gas_eV": {"r²SCAN+rVV10": 1.61, "rev-vdW-DF2": 1.24, "optB88-vdW": 1.63, "HSE06-D3(BJ)": 1.58, "ωB97M-V": 1.83, "spread": "0.59 eV (37%)"}, "vibrations": "calculated", "log10_rate_per_molecule_per_second": {"r²SCAN+rVV10": [-0.4, 2.1], "rev-vdW-DF2": [1.1, 3.3, 4.8], "optB88-vdW": [0.5, 2.8, 4.4], "HSE06-D3(BJ)": [-1.2, 1.5, 3.3], "ωB97M-V": [-2.0, 0.8, 2.7]}, "notes_on_the_results": {"doubts": ["The step C₃H₉OSi* + H* → C₃H₁₀OSi uses up a cell's 1 remaining acidic H, so by itself it can take at most 1 of its 5 molecules, and only thins the layer.", "The layer is crowded, in that its weakest molecule gains 0.4 eV less than a lone one in r²SCAN+rVV10. Any one molecule's loss can relieve that, so a fast loss may only thin the layer."]}}, "loss_by_H₂O": {"equation": "C₃H₉OSi* + H₂O → C₃H₁₀OSi + OH*", "doubts": ["Some of these results are doubtful; see the notes after them."], "top_eV": {"r²SCAN+rVV10": 0.16, "rev-vdW-DF2": 0.17, "optB88-vdW": 0.13, "HSE06-D3(BJ)": 0.27, "ωB97M-V": 0.28, "spread": "0.15 eV (94%)"}, "reaction_energy_with_the_by_product_in_the_gas_eV": {"r²SCAN+rVV10": 0.66, "optB88-vdW": 0.78, "HSE06-D3(BJ)": 0.76, "ωB97M-V": 0.8}, "vibrations": "calculated", "log10_rate_per_molecule_per_second": {"r²SCAN+rVV10": [0.8, 1.1, 1.3], "rev-vdW-DF2": [0.7, 1.0, 1.2], "optB88-vdW": [0.4, 1.3, 1.5], "HSE06-D3(BJ)": [-0.6, 0.0, 0.4], "ωB97M-V": [-0.7, -0.1, 0.4], "spread": [1.5, 1.4, 1.1]}, "notes_on_the_results": {"doubts": ["The layer is crowded, in that its weakest molecule gains 0.4 eV less than a lone one in r²SCAN+rVV10. Any one molecule's loss can relieve that, so a fast loss may only thin the layer."]}}}}, "precursor_on_a_full_layer": {"Cu(111)": "It wasn't calculated, since this layer isn't shown to stay at any of these temperatures, by any of the methods.", "Ta₂O₅": {"note": "These take the layer as given, though r²SCAN+rVV10 doesn't show it to stay at 250 or 350 °C.", "cell": "1.27 nm², with 162 atoms in the slab and its layer, 1×1 k-points and a cutoff of 540 eV", "not_searched": ["The clean face's reaction HfCl₄ → HfCl₃* + Cl* wasn't searched here."], "whole_molecule": {"held_by": "no bond or hydrogen bond, going by distances", "shortest_distances_Å": {"its Cl to an inhibitor's H": 2.93}, "height_of_its_Hf_above_the_undisturbed_layer's_highest_heavy_atom_Å": 1.4, "bader_charge_of_the_bound_molecule_e": 0.01, "binding_energy_eV": {"r²SCAN+rVV10": -0.41, "rev-vdW-DF2": -0.4, "optB88-vdW": -0.6, "HSE06-D3(BJ)": -0.57, "ωB97M-V": -0.48, "spread": "0.20 eV (49%)"}, "vibrations": "estimated", "desorption": {"log10_rate_constant_per_second": {"r²SCAN+rVV10": [12.9, "at once", "at once"], "rev-vdW-DF2": ["at once", "at once", "at once"], "optB88-vdW": [10.6, 11.8, 12.5], "HSE06-D3(BJ)": [11.0, 12.1, 12.7], "ωB97M-V": [12.1, 13.0, "at once"]}}}, "fastest_reaction_by_r²SCAN+rVV10_at_250_C": {"equation": "O–[C₃H₉Si]* + HfCl₄ → O–HfCl₃* + [C₃H₉Si]Cl, where the inhibitor's group is in square brackets", "doubts": ["Its way in between the inhibitors wasn't followed all the way from the gas, and may have a higher point."], "sort": "an attack across the Si–O bond that anchors the inhibitor", "lengths_at_its_top_Å": {"Si–O, parting": 2.28, "Si–Cl, forming": 2.33, "Hf–O, forming": 4.58}, "barrier_eV": {"r²SCAN+rVV10": 2.5, "rev-vdW-DF2": 2.48, "optB88-vdW": 2.51, "HSE06-D3(BJ)": 2.49, "ωB97M-V": 2.5, "spread": "0.03 eV (1%)"}, "reaction_energy_with_the_by_product_in_the_gas_eV": {"r²SCAN+rVV10": 0.1, "rev-vdW-DF2": 0.1, "optB88-vdW": 0.14, "HSE06-D3(BJ)": -0.01, "ωB97M-V": 0.13, "spread": "0.15 eV (150%)"}, "desorption_barrier_of_the_by_product_eV": "The products lie under 0.1 eV higher apart than where the path ended, which may be a strained state.", "vibrations": "estimated", "log10_prefactor_per_second_at_250_C": 12.1}, "log10_rate_of_the_fastest_reaction_per_site_per_second": {"rev-vdW-DF2": [-25.5, -20.7, -17.4], "optB88-vdW": [-23.4, -19.1, -16.1], "HSE06-D3(BJ)": [-23.5, -19.1, -16.1], "ωB97M-V": [-24.8, -20.1, -17.0]}, "other_reactions": [{"equation": "O–H* + HfCl₄ → O–HfCl₃* + HCl", "doubts": ["Its way in between the inhibitors wasn't followed all the way from the gas, and may have a higher point.", "Some of these results are doubtful; see the notes after them."], "r²SCAN+rVV10": {"reaction_energy_with_the_by_product_in_the_gas_eV": 1.39}, "notes_on_the_results": {"doubts": ["Its saddle wasn't followed down to the reactants and the products.", "In the learned potential its products didn't keep the equation's bonds while they lay together on the surface, so only their energy apart is given."]}}]}}, "precursor_on_a_layer_with_one_molecule_missing": {"Cu(111)": "It wasn't calculated, since this layer isn't shown to stay at any of these temperatures, by any of the methods.", "Ta₂O₅": {"note": "These take the layer as given, though r²SCAN+rVV10 doesn't show it to stay at 250 or 350 °C.", "cell": "1.27 nm², with 150 atoms in the slab and its layer, 1×1 k-points and a cutoff of 540 eV", "not_searched": ["The clean face's reaction HfCl₄ → HfCl₃* + Cl* wasn't searched here."], "whole_molecule": {"held_by": "bonding of its Hf to the face's O and hydrogen bonding of its Cl to the face's H", "shortest_distances_Å": {"its Cl to the face's H": 2.1, "its Hf to the face's O": 2.19}, "height_of_its_Hf_above_the_undisturbed_layer's_highest_heavy_atom_Å": 0.0, "bader_charge_of_the_bound_molecule_e": -0.06, "binding_energy_eV": {"r²SCAN+rVV10": -0.87, "rev-vdW-DF2": -0.6, "optB88-vdW": -0.83, "HSE06-D3(BJ)": -1.01, "ωB97M-V": -0.98, "spread": "0.41 eV (47%)"}, "vibrations": "estimated", "desorption": {"log10_prefactor_per_second_at_250_C": 17.5, "log10_rate_constant_per_second": {"r²SCAN+rVV10": [7.5, 9.4, 10.7], "rev-vdW-DF2": [10.7, 12.0, 12.9], "optB88-vdW": [8.0, 9.8, 11.0], "HSE06-D3(BJ)": [5.8, 8.0, 9.5], "ωB97M-V": [6.2, 8.3, 9.8], "spread": [4.0, 3.4]}}}, "fastest_reaction_by_r²SCAN+rVV10_at_250_C": {"equation": "O–H* + HfCl₄ → O–HfCl₃* + HCl", "sort": "exchange of its Cl with the face's O–H", "lengths_at_its_top_Å": {"O–H, parting": 1.75, "H–Cl, forming": 1.33, "Hf–O, forming": 1.96}, "barrier_eV": {"r²SCAN+rVV10": 1.0, "rev-vdW-DF2": 0.93, "optB88-vdW": 0.91, "HSE06-D3(BJ)": 1.03, "ωB97M-V": 1.04, "spread": "0.13 eV (13%)"}, "top_eV": {"r²SCAN+rVV10": 0.14, "rev-vdW-DF2": 0.33, "optB88-vdW": 0.09, "HSE06-D3(BJ)": 0.02, "ωB97M-V": 0.06, "spread": "0.31 eV (221%)"}, "reaction_energy_with_the_by_product_in_the_gas_eV": {"r²SCAN+rVV10": -0.23, "rev-vdW-DF2": -0.18, "optB88-vdW": -0.38, "HSE06-D3(BJ)": -0.43, "ωB97M-V": -0.36, "spread": "0.25 eV (109%)"}, "desorption_barrier_of_the_by_product_eV": "The products lie under 0.1 eV higher apart than where the path ended, which may be a strained state.", "vibrations": "calculated and estimated", "log10_prefactor_per_second_at_250_C": 13.1}, "log10_rate_of_the_fastest_reaction_per_site_per_second": {"r²SCAN+rVV10": [-2.0, -1.8, -1.5], "rev-vdW-DF2": [-4.3, -3.6, -3.1], "optB88-vdW": [-1.4, -1.3, -1.1], "HSE06-D3(BJ)": [-0.7, -0.6, -0.6], "ωB97M-V": [-1.1, -1.0, -0.9], "spread": [3.6, 3.0, 2.5]}, "other_reactions": [{"equation": "O–[C₃H₉Si]* + HfCl₄ → O–HfCl₃* + [C₃H₉Si]Cl, where the inhibitor's group is in square brackets", "r²SCAN+rVV10": {"top_eV": 1.15, "reaction_energy_with_the_by_product_in_the_gas_eV": -0.08}}]}}, "comparison": {"about": "These are calculated steps on ideal slabs, and no forecast of whether or where a film grows, even where the methods agree. A rule that we built on such steps called 22 of 50 published cases of selective deposition rightly (44%), where always saying “no selectivity” gets 25. What follows comes from the same states as the rates above. The precursor's uptake is how often an empty site gains it for at least a second. Where the bound molecule stays that long, every collision is assumed to count, less any that a calculated saddle before that state turns back. Otherwise it's the collisions times the chance of its likeliest reaction that leaves its central atom there. It has a range where a product can fall back or carry that atom off, or where the whole molecule, if it ignored its neighbours, would fill most sites but leaves within a second, as the further step that uses that state up takes a second or no time. Where r²SCAN+rVV10 has a by-product leave within that second, its calculated exit is the further step, and gives no range. By our own criterion the inhibitor stays where a lone molecule takes the layer's form within 100 s at 100 Pa, and then can't return to the gas within a second. A form that loses an H to a metal, or an acidic one to a bare metallic nitride's N or a metal's adsorbed O (whose hop to the metal is assumed), stays instead unless it's over 0.2 eV uphill in free energy, with that H adsorbed or gone as H₂ at 0.1 Pa, and always where we lack the H's energy. The layer is then taken to be complete, unless heat removes one of its molecules, or takes one over the top of a scission on a metal (other than a β hydrogen's), within a second, which may only thin it, and the precursor then has no rate. Nor has it where a form that wouldn't last crosses such a top, or loses one of two fragments other than H, sooner than it returns to the gas. Otherwise, where no form stays the surface is taken to be clean, though a few molecules may still break there, and where only another form does, whose layer wasn't calculated, the precursor has no rate. A layer is full by our own cut-off on what a further molecule gains, and a missing molecule's site is as it was before the inhibitor came. Further bonds, cross-links and reactions of a molecule's leftover ligands are left out, and only a few sorts of loss were searched. A form that has given off a by-product is assumed not to return, though on a hydroxylated oxide it might, by taking a neighbouring OH's proton.", "the_inhibitor's_fate": {"Cu(111)": {"r²SCAN+rVV10": ["doesn't stay", "doesn't stay", "doesn't stay"], "rev-vdW-DF2": ["doesn't stay", "doesn't stay", "doesn't stay"], "optB88-vdW": ["doesn't stay", "doesn't stay", "doesn't stay"]}, "Ta₂O₅": {"r²SCAN+rVV10": ["stays", "is thinned by heat", "is thinned by heat"], "rev-vdW-DF2": ["is thinned by heat", "is thinned by heat", "is thinned by heat"], "optB88-vdW": ["is thinned by heat", "is thinned by heat", "is thinned by heat"], "HSE06-D3(BJ)": ["stays", "is thinned by heat", "is thinned by heat"], "ωB97M-V": ["stays", "is thinned by heat", "is thinned by heat"]}}, "log10_of_the_precursor's_uptake_on_Cu(111)_over_that_on_Ta₂O₅": {"without the inhibitor": {"r²SCAN+rVV10": ["-3.0 to 0.0", "-5.5 to 0.0", "-7.2 to 0.0"], "rev-vdW-DF2": ["-8.8 to 0.0", "-10.2 to 0.0", "-11.1 to -0.1"], "optB88-vdW": ["-8.1 to 0.0", "-9.6 to 0.0", "-10.6 to 0.0"], "spread": [5.8, 4.7, 3.9]}}, "at_250_C": {"the inhibitor": "By r²SCAN+rVV10, on Cu(111) the inhibitor doesn't stay, and on Ta₂O₅ it is thinned by heat. On Ta₂O₅ heat removes a better-held molecule of the layer in about 10^-2 s (C₃H₉OSi* + H* → C₃H₁₀OSi, +1.6 eV), but that uses up the acidic H, and so only thins it. What that leaves can differ from the calculated gap. On Ta₂O₅ H₂O removes a better-held molecule of the layer in about 10^-1 s (C₃H₉OSi* + H₂O → C₃H₁₀OSi + OH*, +0.7 eV), which may only thin it, as it's crowded. What that leaves can differ from the calculated gap.", "without the inhibitor": "By r²SCAN+rVV10, on Cu(111) the precursor is taken up by reacting (HfCl₄ → HfCl₃* + Cl*), at about 10^-1 s⁻¹, or at about 10^4 s⁻¹ if that product, which can fall back, is used up at once. On Ta₂O₅ the precursor binds by 2.2 eV and stays, and is assumed to be taken up at every collision, which is an upper limit, as any barrier on its way in is left out. Its calculated uptake is left undecided between the two by all 3 methods."}}}